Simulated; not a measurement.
{"title": "On amorphous GaF₃, one Ga atom takes 3 C₂H₅ in exchange for the surface's halide", "sort": "ligand exchange", "process": "A model of a step in thermal atomic layer etching. Materials and reagents are varied systematically, so this pair needn't be a known or workable etch.", "surface": "amorphous GaF₃. The reacting atom is one of the top Ga atoms, chosen for its low coordination. It starts with 5 F as neighbours, of which 1 F is terminal.", "notation": "Each energy is that of its equation's right side less the left, so it's negative where energy is released. What isn't in square brackets is a gas.", "series": [{"series": "On fluorides and fluorinated surfaces, a metal atom takes 3 C₂H₅ in exchange for the surface's halide", "what_changes": "the surface", "here": "amorphous GaF₃"}, {"series": "On surfaces of GaF₃, a metal atom takes 3 C₂H₅ in exchange for the surface's halide", "what_changes": "the face or the site", "here": "amorphous GaF₃"}, {"series": "On amorphous GaF₃, one Ga atom takes 3 of an anionic ligand in exchange for the surface's halide", "what_changes": "the ligand", "here": "C₂H₅"}, {"series": "On amorphous GaF₃, one Ga atom takes one C₂H₅ after another", "what_changes": "their number", "here": 3}, {"series": "On fluorides and fluorinated surfaces, a metal atom takes as many C₂H₅ as its valence", "what_changes": "the surface", "here": "amorphous GaF₃"}], "method": {"slab": "The slab is the lowest of 16 melts that were quenched within about 25 ps by the learned potential PET-MAD with D3(BJ). Both its sides were relaxed in r²SCAN+rVV10 before its lowest atoms were held. For this record DFT relaxed all but the 37 held atoms of the slab's 96 (Ga₂₄F₇₂), in a periodic cell of 11.80 by 11.80 Å at 90° (1.39 nm²) that is 30 Å high.", "dft": "Plane-wave PAW DFT in our DFT code, with a cutoff of 570 eV (around which the plane waves fade out), the Γ point alone, Gaussian smearing of 0.02 eV and a dipole correction. Each gas is one molecule in a box, at the same cutoff. Structures were converged on r²SCAN+rVV10's own forces, to 0.03 eV/Å unless a doubt says otherwise, by our optimiser, in which a learned potential only chooses the next point. Each energy is then a single point with a search for lower electronic states, magnetic ones included. The values in HSE06-D3(BJ), rev-vdW-DF2, RPBE and ωB97M-V are such single points on r²SCAN+rVV10's structures, and not those methods' own minima or saddles. RPBE has no dispersion term, so can put a state that dispersion binds, as it does a large adsorbed molecule, far too high.", "search": "Each changed surface was searched with the potential PET-MAD-S 1.6, learned from r²SCAN without spin, with D3(BJ) added, in 432 to 672 relaxations from random starts, short hot dynamics, ligands placed anew and hops of anions. Only forms in which every ligand is whole and bonded to the reacting atom, and no other metal atom has moved by over 1.6 Å, were counted. Those counts include a deeper search, from new starts and with more moves of anions, for the surface with 2 C₂H₅ on its Ga atom and 2 F fewer, the surface with 3 C₂H₅ on its Ga atom and 3 F fewer and the surface without its Ga atom and 3 F. The vacancy was also searched without the limit on moves. Molecules' shapes and spins were searched with the learned potential OrbMol-v2. DFT relaxed the lowest one or few of each, and its own lowest is given. A lower form may exist."}, "known_errors": ["This sort missed our check against the temperatures at which chlorosilanes and TiCl₄ begin to etch fluoride powders, which tests only an order. Over 17 cases, the energy of an atom's whole removal from one flat face in r²SCAN+rVV10 put 28 of 38 like pairs (74%) in the measured order, where the mark was 75% and chance gives 50%. Those cases rest on seven slabs, and no other ligand or sort of surface was tested.", "A search with twice the effort and another seed led DFT to a form of one of the changed surfaces over 0.1 eV lower in 11 of 46 repeated cases (by up to 1.33 eV). Those repeats were made without any deeper search. On halides, slabs with 1.5 to 2.1 times the atoms changed 12 cases' energies by 0.076 eV on average (2.1% of their mean size), and by at most 0.22. VASP, on the same structures and where it found the same total moments, changed 26 cases' energies by 0.035 eV on average (1.3% of their mean size), and by at most 0.18. A finer k-mesh changed 24 cases' energies by 0.007 eV on average (0.2% of their mean size), and by at most 0.08.", "With two or more ligands on the atom, one search alone can miss a far lower form. ", "Molecules and crystals passed our check of the changes between like cases, against measured or tabulated enthalpies, which include the vibrations that these energies lack. r²SCAN+rVV10's mean errors, with their shares of the enthalpies' mean size, were 0.17 eV (5%) for 19 sublimations of halides, 0.10 eV (9%) for 13 gaseous dimers and adducts, 0.31 eV (33%) for 9 gas reactions that each exchange two to four F for Cl (half of it from InF₃ alone) and 0.33 eV (35%) for 4 reactions that form gaseous acetylacetonates. In the first two groups its values mostly lie above the enthalpies. On r²SCAN+rVV10's structures the four shares were 4, 8, 50 and 52% in HSE06-D3(BJ); 11, 10, 39 and 46% in rev-vdW-DF2; 43, 42, 41 and 53% in RPBE; 4, 5, 35 and 24% in ωB97M-V.", "Energies are electronic ones, extrapolated to no smearing, with no zero-point, thermal or entropy terms and no spin–orbit coupling. They hold for this slab and coverage, and the slab's size wasn't varied for this case.", "These are differences between minima. No barrier was calculated, nor any decomposition of the ligands, and each gas is the one written molecule, though some would condense or form larger ones."], "doubts": ["An amorphous surface has many unlike sites, and this is one site of one small model."], "values": [{"quantity": "energy to take up the last ligand from its acid", "definition": "[the surface with 2 C₂H₅ on its Ga atom and 2 F fewer] + C₂H₆ → [the surface with 3 C₂H₅ on its Ga atom and 3 F fewer] + HF", "eV": {"r²SCAN+rVV10": 1.85, "HSE06-D3(BJ)": 1.49, "rev-vdW-DF2": 1.46, "RPBE": 1.39, "ωB97M-V": 1.73}, "agreement": "The 4 methods with dispersion agree on the sign, and span 0.39 eV, or 21% of r²SCAN+rVV10's value. RPBE, without dispersion, has the same sign as r²SCAN+rVV10."}, {"quantity": "energy for the atom to leave with its ligands", "definition": "[the surface with 3 C₂H₅ on its Ga atom and 3 F fewer] → [the surface without its Ga atom and 3 F] + Ga(C₂H₅)₃", "eV": {"r²SCAN+rVV10": 2.19, "HSE06-D3(BJ)": 2.15, "rev-vdW-DF2": 2.13, "RPBE": 1.23, "ωB97M-V": 2.18}, "agreement": "The 4 methods with dispersion agree on the sign, and span 0.06 eV, or 3% of r²SCAN+rVV10's value. RPBE, without dispersion, has the same sign as r²SCAN+rVV10."}, {"quantity": "energy for the atom to leave as its plain halide", "definition": "[the starting surface] → [the surface without its Ga atom and 3 F] + GaF₃", "eV": {"r²SCAN+rVV10": 3.1, "HSE06-D3(BJ)": 2.78, "rev-vdW-DF2": 2.46, "RPBE": 1.69, "ωB97M-V": 2.98}, "agreement": "The 4 methods with dispersion agree on the sign, and span 0.64 eV, or 21% of r²SCAN+rVV10's value. RPBE, without dispersion, has the same sign as r²SCAN+rVV10."}, {"quantity": "energy of the whole removal from this site", "definition": "[the starting surface] + 3 C₂H₆ → [the surface without its Ga atom and 3 F] + Ga(C₂H₅)₃ + 3 HF", "eV": {"r²SCAN+rVV10": 6.3, "HSE06-D3(BJ)": 5.67, "rev-vdW-DF2": 5.44, "RPBE": 4.85, "ωB97M-V": 5.98}, "agreement": "The 4 methods with dispersion agree on the sign, and span 0.86 eV, or 14% of r²SCAN+rVV10's value. RPBE, without dispersion, has the same sign as r²SCAN+rVV10."}, {"quantity": "energy of the vacancy's healing", "definition": "[the surface without its Ga atom and 3 F] → [the surface without its Ga atom and 3 F, with its other metal atoms free to change sites]", "eV": {"HSE06-D3(BJ)": 0.04, "rev-vdW-DF2": -0.03, "RPBE": 0.35}}, {"quantity": "dimerisation energy of the product", "definition": "2 Ga(C₂H₅)₃ → (Ga(C₂H₅)₃)₂", "eV": {"r²SCAN+rVV10": -0.43, "HSE06-D3(BJ)": -0.3, "rev-vdW-DF2": -0.26, "RPBE": 0.54, "ωB97M-V": -0.35}, "agreement": "The 4 methods with dispersion agree on the sign, and span 0.17 eV, or 40% of r²SCAN+rVV10's value. RPBE, without dispersion, has the opposite sign to r²SCAN+rVV10."}, {"quantity": "energy to take up the last ligand from another reagent", "definition": "[the surface with 2 C₂H₅ on its Ga atom and 2 F fewer] + Zn(C₂H₅)₂ → [the surface with 3 C₂H₅ on its Ga atom and 3 F fewer] + ZnF(C₂H₅)", "eV": {"r²SCAN+rVV10": 0.54, "HSE06-D3(BJ)": 0.27, "rev-vdW-DF2": 0.19, "RPBE": 0.11, "ωB97M-V": 0.47}, "agreement": "The 4 methods with dispersion agree on the sign, and span 0.35 eV, or 65% of r²SCAN+rVV10's value. RPBE, without dispersion, has the same sign as r²SCAN+rVV10."}, {"quantity": "energy of the whole removal from this site by that reagent", "definition": "[the starting surface] + 3 Zn(C₂H₅)₂ → [the surface without its Ga atom and 3 F] + Ga(C₂H₅)₃ + 3 ZnF(C₂H₅)", "eV": {"r²SCAN+rVV10": 2.35, "HSE06-D3(BJ)": 2.02, "rev-vdW-DF2": 1.64, "RPBE": 1.0, "ωB97M-V": 2.2}, "agreement": "The 4 methods with dispersion agree on the sign, and span 0.71 eV, or 30% of r²SCAN+rVV10's value. RPBE, without dispersion, has the same sign as r²SCAN+rVV10."}], "notes": ["In the search for the surface with 2 C₂H₅ on its Ga atom and 2 F fewer, DFT met a form 0.35 eV lower in which a ligand was no longer bonded to the reacting atom. That form was passed over, so the state may be metastable.", "With 2 C₂H₅, the Ga atom has moved 3.4 Å from its site, and is already partly removed.", "In the search for the surface with 3 C₂H₅ on its Ga atom and 3 F fewer, the learned potential met a form 0.64 eV below its own lowest, in which a ligand was no longer bonded to the reacting atom, and which DFT didn't calculate. That form was passed over, so the state may be metastable.", "With 3 C₂H₅, the Ga atom has moved 2.3 Å from its site, and is already partly removed.", "With 3 C₂H₅, a ligand is mainly bonded to a neighbouring Ga atom.", "The energies of leaving and removal are to the vacancy at the atom's own site. Adding the energy of healing gives them once its neighbours have moved."], "states": {"about": "All of these are r²SCAN+rVV10's, unless a key names another method. An atom's number is its place in the cell, and a bonded neighbour is any atom within about 1.3 times the sum of the covalent radii. A slab's gap and edges are those of the whole thin slab at its k-points, surface states and underside included, so they aren't the material's own. Where a molecule has no bound empty level, its LUMO is a state of its box. The dipole is the whole cell's, and is positive where its positive end is on top. Numbers differ from state to state. Positions are those of the reacting atom, its ligands and their bonded neighbours, or of the atoms around a vacancy, with the vacuum along +z.", "each": [{"state": "the starting surface", "formula": "Ga₂₄F₇₂", "bonded_neighbours_Å": {"Ga78": "F61 1.71, F7 1.83, F3 1.85, F26 1.97, F21 2.09"}, "bonds_that_tie_it_to_the_surface_Å": {"Ga78": [1.83, 1.85, 1.97, 2.09]}, "bader_charges_e": {"Ga78": 2.18}, "gap_eV": {"r²SCAN+rVV10": 4.3, "HSE06-D3(BJ)": 5.83}, "band_edges_from_the_vacuum_eV": {"r²SCAN+rVV10": {"highest_filled": -9.67, "lowest_empty": -5.37}, "HSE06-D3(BJ)": {"highest_filled": -10.86, "lowest_empty": -5.03}}, "dipole_e_Å": -0.21, "positions_Å": "F3 10.85 13.20 14.42; F7 8.50 12.63 12.60; F21 9.53 10.95 14.22; F26 8.63 14.87 13.99; F61 8.07 12.76 15.72; Ga78 9.02 12.97 14.32"}, {"state": "the surface with 2 C₂H₅ on its Ga atom and 2 F fewer", "formula": "Ga₂₄C₄H₁₀F₇₀", "other_starts_relaxed_by_dft_lie_higher_by_eV": [0.01, 0.04, 0.49, 0.49], "bonded_neighbours_Å": {"Ga76": "C102 1.94, C95 1.94, F38 1.99, F26 2.03"}, "bonds_that_tie_it_to_the_surface_Å": {"Ga76": [1.99, 2.03]}, "ligands'_bonds_to_metal_atoms_Å": ["C₂H₅: C95–Ga76 1.94", "C₂H₅: C102–Ga76 1.94"], "rise_from_its_starting_place_Å": 1.4, "bader_charges_e": {"Ga76": 1.49, "C95": -0.36, "C102": -0.36, "sum over the ligands": -0.62}, "gap_eV": {"r²SCAN+rVV10": 2.16, "HSE06-D3(BJ)": 3.09}, "dipole_e_Å": 0.46}, {"state": "the surface with 3 C₂H₅ on its Ga atom and 3 F fewer", "formula": "Ga₂₄C₆H₁₅F₆₉", "other_starts_relaxed_by_dft_lie_higher_by_eV": [0.02, 0.04], "bonded_neighbours_Å": {"Ga75": "C94 1.93, C108 1.95, F3 1.98"}, "bonds_that_tie_it_to_the_surface_Å": {"Ga75": [1.98]}, "ligands'_bonds_to_metal_atoms_Å": ["C₂H₅: C94–Ga75 1.93", "C₂H₅: C101–Ga75 2.65, C101–Ga89 1.97", "C₂H₅: C108–Ga75 1.95"], "rise_from_its_starting_place_Å": 1.77, "bader_charges_e": {"Ga75": 1.38, "C94": -0.37, "C101": -0.41, "C108": -0.35, "sum over the ligands": -0.84}, "gap_eV": {"r²SCAN+rVV10": 2.56, "HSE06-D3(BJ)": 3.48}, "band_edges_from_the_vacuum_eV": {"r²SCAN+rVV10": {"highest_filled": -6.78, "lowest_empty": -4.21}, "HSE06-D3(BJ)": {"highest_filled": -7.34, "lowest_empty": -3.86}}, "dipole_e_Å": 0.66, "positions_Å": "F3 11.02 12.96 14.53; Ga75 10.24 13.91 16.09; Ga89 7.43 15.91 13.11; C94 11.58 15.28 16.32; C95 11.28 16.38 17.33; H96 12.49 14.73 16.60; H97 11.78 15.71 15.34; H98 11.05 15.99 18.33; H99 10.45 17.00 17.00; H100 12.15 17.04 17.43; C101 8.44 15.23 14.66; C102 7.93 15.85 15.97; H103 9.48 15.51 14.44; H104 8.29 14.15 14.61; H105 8.11 16.92 15.97; H106 8.43 15.44 16.86; H107 6.87 15.68 16.10; C108 9.09 12.53 16.85; C109 7.73 12.28 16.22; H110 9.71 11.63 16.77; H111 8.99 12.77 17.91; H112 7.82 11.98 15.17; H113 7.07 13.15 16.28; H114 7.22 11.46 16.73"}, {"state": "C₂H₆", "formula": "C₂H₆", "bonded_neighbours_Å": {"H1": "C2 1.09"}, "bader_charges_e": {"H1": -0.02, "C2": 0.06}}, {"state": "HF", "formula": "HF", "bonded_neighbours_Å": {"H1": "F2 0.92"}, "bader_charges_e": {"H1": 0.72, "F2": -0.72}}, {"state": "the surface without its Ga atom and 3 F", "formula": "Ga₂₃F₆₉", "other_starts_relaxed_by_dft_lie_higher_by_eV": [0.23, 0.3, 0.41, 0.44], "bonded_neighbours_Å": {"F7": "Ga89 1.86, Ga78 1.90", "Ga89": "F20 1.72, F7 1.86, F27 1.88, F69 1.89, F19 1.99", "F20": "Ga89 1.72", "Ga85": "F19 1.84, F14 1.89, F2 1.89, F27 1.91, F42 1.91, F36 1.92", "F58": "Ga88 1.86, Ga91 2.01", "Ga88": "F58 1.86, F56 1.89, F51 1.90, F52 1.90, F45 1.91, F43 1.96", "Ga92": "F10 1.86, F34 1.87, F14 1.88, F21 1.88, F68 1.89, F35 1.91", "Ga91": "F3 1.72, F35 1.82, F56 1.90, F9 1.92, F58 2.01"}, "gap_eV": {"r²SCAN+rVV10": 4.92, "HSE06-D3(BJ)": 6.46}, "dipole_e_Å": 0.08, "positions_Å": "F7 -3.28 12.75 12.70; F20 -2.81 10.22 14.37; F58 -3.28 16.38 13.69; Ga85 0.28 12.53 12.82; Ga88 -4.76 16.15 12.58; Ga89 -2.33 11.18 13.03; Ga91 -2.24 17.69 12.59; Ga92 -0.26 15.35 10.89"}, {"state": "Ga(C₂H₅)₃", "formula": "GaC₆H₁₅", "other_starts_relaxed_by_dft_lie_higher_by_eV": [0.03], "bonded_neighbours_Å": {"Ga1": "C2 1.97, C16 1.97, C9 1.97"}, "bader_charges_e": {"Ga1": 1.26, "C2": -0.36, "C9": -0.36, "C16": -0.36}, "homo_lumo_gap_eV": {"r²SCAN+rVV10": 4.8, "HSE06-D3(BJ)": 5.54}, "positions_Å": "Ga1 9.76 9.55 7.82; C2 10.83 11.03 7.08; C3 12.34 10.83 7.14; H4 10.54 11.95 7.61; H5 10.50 11.19 6.05; H6 12.65 9.94 6.59; H7 12.69 10.71 8.17; H8 12.89 11.68 6.72; C9 7.79 9.67 7.82; C10 7.21 10.95 7.22; H11 7.45 9.55 8.86; H12 7.40 8.79 7.30; H13 7.51 11.07 6.17; H14 7.56 11.84 7.75; H15 6.12 10.97 7.24; C16 10.66 7.96 8.55; C17 9.72 6.90 9.14; H18 11.38 8.30 9.30; H19 11.27 7.53 7.75; H20 9.02 6.53 8.39; H21 9.13 7.29 9.96; H22 10.27 6.03 9.52"}, {"state": "GaF₃", "formula": "GaF₃", "bonded_neighbours_Å": {"Ga1": "F4 1.72, F2 1.72, F3 1.72"}, "bader_charges_e": {"Ga1": 2.07, "F4": -0.69}}, {"state": "the surface without its Ga atom and 3 F, with its other metal atoms free to change sites", "formula": "Ga₂₃F₆₉", "other_starts_relaxed_by_dft_lie_higher_by_eV": [0.0, 0.36, 0.37, 0.51], "bonded_neighbours_Å": {"F3": "Ga85 1.89, Ga89 1.92", "F7": "Ga89 1.87, Ga78 1.89", "Ga89": "F20 1.72, F7 1.87, F36 1.90, F3 1.92, F69 1.92", "F20": "Ga89 1.72", "F58": "Ga88 1.88, Ga91 1.97", "Ga88": "F58 1.88, F51 1.88, F56 1.90, F45 1.91, F52 1.92, F43 1.93", "Ga79": "F36 1.85, F32 1.90, F48 1.90, F33 1.91, F19 1.94, F27 2.00", "Ga92": "F34 1.86, F10 1.87, F21 1.87, F14 1.88, F68 1.88, F35 1.92"}, "gap_eV": {"r²SCAN+rVV10": 4.79, "HSE06-D3(BJ)": 6.33}, "dipole_e_Å": 0.28}, {"state": "(Ga(C₂H₅)₃)₂", "formula": "Ga₂C₁₂H₃₀", "other_starts_relaxed_by_dft_lie_higher_by_eV": [0.01], "bonded_neighbours_Å": {"Ga1": "C9 1.97, C2 1.97, C16 2.04, Ga23 2.71", "Ga23": "C38 1.97, C31 1.98, C24 2.04, Ga1 2.71"}, "bader_charges_e": {"Ga1": 1.25, "Ga23": 1.25, "C38": -0.34}}, {"state": "Zn(C₂H₅)₂", "formula": "ZnC₄H₁₀", "bonded_neighbours_Å": {"Zn1": "C2 1.93, C9 1.93"}, "bader_charges_e": {"Zn1": 0.78, "C9": -0.31}}, {"state": "ZnF(C₂H₅)", "formula": "ZnC₂H₅F", "bonded_neighbours_Å": {"Zn1": "F2 1.74, C3 1.90"}, "bader_charges_e": {"Zn1": 0.99, "F2": -0.72, "C3": -0.27}}]}, "run_times": ["r²SCAN+rVV10 relaxation in our DFT code, with the learned potential PET-MAD choosing the steps, 21 runs (92 to 114 atoms): 38 to 455 s each on 16 vCPUs (AMD EPYC, Intel Xeon).", "r²SCAN+rVV10 single point in our DFT code, with a search for lower electronic states, 21 runs (92 to 114 atoms): 47 to 170 s each on 16 vCPUs (AMD EPYC, AMD EPYC 9755, Intel Xeon).", "search for low forms with the learned potential PET-MAD and D3(BJ), 10 runs (92 to 114 atoms): 1,043 to 5,409 s each on 16 vCPUs (AMD EPYC, Intel Xeon).", "rev-vdW-DF2 single point in our DFT code, with a search for lower electronic states, 5 runs (92 to 114 atoms): 33 to 101 s each on 16 vCPUs (AMD EPYC, AMD EPYC 9755, Intel Xeon).", "RPBE single point in our DFT code, with a search for lower electronic states, 5 runs (92 to 114 atoms): 45 to 85 s each on 16 vCPUs (AMD EPYC 9755, Intel Xeon).", "HSE06-D3(BJ) single point in our DFT code, with a search for lower electronic states, 5 runs (92 to 114 atoms): 14 to 22 s each on one H100.", "ωB97M-V single point in our DFT code, with a search for lower electronic states, 5 runs (92 to 114 atoms): 26 to 39 s each on one H100.", "search for a molecule's low forms with the learned potential OrbMol-v2, 7 runs (2 to 43 atoms): 11 to 289 s each on 8 vCPUs (AMD EPYC, Intel Xeon).", "r²SCAN+rVV10 relaxation of a molecule in our DFT code, with the learned potential OrbMol-v2 choosing the steps, 9 runs (2 to 44 atoms): 12 to 206 s each on 16 vCPUs (AMD EPYC).", "r²SCAN+rVV10 single point of a molecule in our DFT code, with a search for lower electronic states, 6 runs (2 to 22 atoms): 29 to 65 s each on 8 vCPUs (AMD EPYC).", "rev-vdW-DF2 single point of a molecule in our DFT code, with a search for lower electronic states, 6 runs (2 to 22 atoms): 18 to 175 s each on 8 vCPUs (AMD EPYC, Intel Xeon).", "RPBE single point of a molecule in our DFT code, with a search for lower electronic states, 6 runs (2 to 22 atoms): 9 to 47 s each on 8 vCPUs (AMD EPYC).", "HSE06-D3(BJ) single point of a molecule in our DFT code, with a search for lower electronic states, 3 runs (2 to 8 atoms): 19 to 24 s each on 8 vCPUs (AMD EPYC).", "ωB97M-V single point of a molecule in our DFT code, with a search for lower electronic states, 3 runs (2 to 8 atoms): 61 to 66 s each on 8 vCPUs (AMD EPYC).", "r²SCAN+rVV10 single point of a molecule in our DFT code, with a search for lower electronic states, 3 runs (22 to 44 atoms): 64 to 170 s each on 16 vCPUs (AMD EPYC, Intel Xeon).", "HSE06-D3(BJ) single point of a molecule in our DFT code, with a search for lower electronic states, 2 runs (22 to 44 atoms): 89 to 397 s each on 16 vCPUs (Intel Xeon).", "ωB97M-V single point of a molecule in our DFT code, with a search for lower electronic states, 2 runs (22 to 44 atoms): 149 to 316 s each on 16 vCPUs (AMD EPYC, Intel Xeon).", "rev-vdW-DF2 single point of a molecule in our DFT code, with a search for lower electronic states (44 atoms): 44 s on 16 vCPUs (AMD EPYC).", "RPBE single point of a molecule in our DFT code, with a search for lower electronic states (44 atoms): 40 s on 16 vCPUs (AMD EPYC).", "HSE06-D3(BJ) single point of a molecule in our DFT code, with a search for lower electronic states, 2 runs (9 to 15 atoms): 10 to 13 s each on one H200.", "ωB97M-V single point of a molecule in our DFT code, with a search for lower electronic states, 2 runs (9 to 15 atoms): 15 to 20 s each on one H200."]}